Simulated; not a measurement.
{"formula": "Ba3RuO6", "space_group": "P2_1/c", "property": "altermagnetism and spin splitting", "method": {"name": "r²SCAN", "program": "dft", "known_error": "Its classing of a given order agreed with a second analysis for all 137 antiferromagnets in our tests, so it is as sure as the calculated order and structure."}, "notes": ["The remaining notes are on the crystal's structure and ground state.", "r²SCAN can choose the wrong magnetic order, or give one to a crystal that really has none."], "caution": "The crystal's structure or ground state is in some doubt; see the notes after the results.", "values": {"is_altermagnet": false, "largest_spin_moment_within_a_sphere_μB": 1.05, "best_other_order_less_best_altermagnet_meV_per_magnetic_atom": -20}, "structure": {"cell": {"a": 6.272, "b": 6.115, "c": 10.46, "beta": 123.67}, "sites": [["Ba", "2a", 0, 0, 0], ["Ba", "4e", 0.2732, 0.0251, 0.7568], ["Ru", "2d", 0.5, 0, 0.5], ["O", "4e", 0.2069, 0.0136, 0.294], ["O", "4e", 0.324, 0.7034, 0.0553], ["O", "4e", 0.3666, 0.2403, 0.553]], "relaxed_in": "r²SCAN", "starting_structure": "a calculated one from the Alexandria database"}, "ground_state": {"method": "r²SCAN", "program": "dft", "energy_above_hull_meV_per_atom": 57, "magnetic_order": "antiferromagnetic"}, "notes_on_the_results": {"notes": ["In the calculated order, spins are parallel out to 6.11 Å, and opposed in all of the Ru–Ru pairs at 6.27 Å and in all at 6.30 Å. The real crystal's pattern can be another.", "It isn't an altermagnet, since a translation takes one spin's atoms to the other's, which makes the two spins' bands the same at every k-point. Of the orders that were searched, the best altermagnet lies 20 meV per Ru higher. That compares the best order of each sort on the structure and k-points of the search's rougher runs, and so leaves out what each gains by relaxing.", "The remaining notes are on the crystal's structure and ground state.", "Without a U, the gap in r²SCAN of a compound with moments on an open d shell can be several times too narrow.", "The ground state leaves out spin–orbit coupling, which is strong on Ru, and can change or remove the moments, and with them the order and any gap."]}}